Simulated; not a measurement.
{"formula": "Nb2Te3O11", "space_group": "P2_12_12", "property": "Pockels effect", "method": {"name": "r²SCAN perturbation theory for χ⁽²⁾, the Raman tensors, the Born charges and the vibrations at Γ, in a clamped cell at 0 K and at low optical frequency", "program": "The DFT code, with our own scripts for combining those by Veithen, Gonze and Ghosez's formula", "known_error": "In our tests of χ⁽²⁾, from which the electrons' part follows, on 17 crystals with gaps over 1.5 eV in r²SCAN, a main entry was typically 15% from the one measured with infrared light and at worst 3 times it, in NaNO₂, and small entries were far rougher."}, "notes": ["The electrons' response keeps r²SCAN's own gap, which is about 3.0 eV on its k-mesh, though a mesh can miss the band edges. The electrons' part of r doesn't rest on the vibrations, and is given for its own best directions.", "The values leave out spin–orbit coupling.", "The remaining notes are on the crystal's structure and ground state.", "In a wide-gap oxide of Ti, V, Nb, Ta, Mo or W, the gap in r²SCAN is typically 0 to 15% below the measured edge of absorption, by our tests."], "structure": {"cell": {"a": 7.8, "b": 15.764, "c": 4.028}, "sites": [["Nb", "4c", 0.1284, 0.3983, 0.2523], ["Te", "2a", 0, 0, 0.1372], ["Te", "4c", 0.1902, 0.2032, 0.8587], ["O", "2b", 0, 0.5, 0.1959], ["O", "4c", 0.0819, 0.6722, 0.2114], ["O", "4c", 0.1366, 0.1148, 0.1597], ["O", "4c", 0.1461, 0.9563, 0.8063], ["O", "4c", 0.1485, 0.3933, 0.697], ["O", "4c", 0.2486, 0.782, 0.8123]], "relaxed_in": "r²SCAN", "starting_structure": "a measured one from the Crystallography Open Database"}, "values": {"largest_r_pm_per_V": null, "largest_n3r_pm_per_V": null, "largest_n3r_over_the_permittivity_along_the_field_pm_per_V": null, "largest_electrons_part_pm_per_V": 0.13, "refractive_indices_for_light_polarised": {"along a": 2.113, "along b": 2.214, "along c": 2.028}}, "ground_state": {"method": "r²SCAN", "program": "dft", "energy_above_hull_meV_per_atom": 0, "magnetic_order": "none"}, "notes_on_the_results": {"notes": ["No r is given. A polar vibration, at 16i cm⁻¹, is too near zero to tell whether the crystal would distort, since for such a vibration a real frequency under 27 cm⁻¹ can't be told from an imaginary one. That vibration's kinetic energy is 67% O and 25% Te."]}, "run_times": {"this_property": ["r²SCAN DFPT Raman tensors and χ⁽²⁾ with their ground state (32 atoms, 8 k-points, 36-point k-mesh for the density and further k-points of its own for the field's response): 5.0 min on 16 vCPUs (AMD EPYC).", "r²SCAN DFPT Γ-point phonons, permittivity and Born charges with their ground state (32 atoms, 16 k-points, further k-points of its own for the field's response): 2.4 min on 16 vCPUs (AMD EPYC).", "r²SCAN DFPT Γ-point phonons with their ground state (32 atoms, 80 k-points): 8.1 min on 16 vCPUs (AMD EPYC).", "Together these used 4.2 vCPU-hours."]}}